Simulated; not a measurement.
{"material": "amorphous SiO₂/largely crystalline HfO₂ with an oxide layer of 50% Ca and 50% Dy", "family": "dipole layers between amorphous silica and largely crystalline hafnia", "design": {"dopant": "Ca", "codopant": "Dy", "share": 50}, "added_cations_1e14_per_cm2": {"Ca": 3.63, "Dy": 3.63}, "method": "Learned potentials made this structure. NEP89 quenched the two films, and PET-MAD relaxed them, and then, with every mass set to 25 u, melted the middle of the stack at 5000 K, held it at 3200 K for 4.5 ps, cooled it to 1400 K in 9 ps and then to 100 K, and relaxed it. r²SCAN in our DFT code at 500 eV (PAW, Γ point, dipole correction) then relaxed it for up to 12 steps, towards 0.12 eV/Å. Atoms tagged 0 stayed where the potentials put them, and those tagged 2 moved as one body. The undoped stacks' and crystalline oxides' values were calculated beforehand in our DFT code, with the same PAW files. A threshold shift is the vacuum step of a blank, which is the same stack with a layer of HfO₂, less this stack's. The learned potential is poor for open 4f shells, so it melted Y in place of Dy, and only the DFT relaxation tells the two apart. There Dy is trivalent, with its 4f electrons held in the core, so their levels are left out of the gap.", "check_against_measurements": "This method missed its check: for six elements, differences between mean shifts were 0.32 V off, where 0.25 was allowed and predicting no change gives 0.44. That supports a large change's direction, and not its size. The other quantities are unchecked. No measured shift was compared for Ca. Measured with Dy alone, in other stacks: about −0.25 V from a 1 nm cap, of which an unknown share reached the interface (Van Elshocht et al., Journal of Vacuum Science and Technology B 27, 209, 2009).", "limits": "There is no silicon channel, gate metal or fixed charge, and the layer was put at the interface by hand. The potentials have no explicit long-range electrostatics. PET-MAD's energies favour large dipoles more than r²SCAN's do, so it probably exaggerates differences between layers. The slab's free faces can set its gap. The melt's height is fixed by an assumed volume for each oxide, which the added thickness mostly repeats.", "note": "This is one small glass. Its step scatters from glass to glass by 0.6 to 1.2 V, depending on the layer, so only the mean of many is a prediction. A state's shares are as our DFT code divides it among the atoms, and another division would give other shares.", "caution": "Some of these results are doubtful; see the notes after them.", "zero_of_the_shifts": "The blank only adds HfO₂ to HfO₂, which should shift nothing, yet its vacuum step lies 0.26 ± 0.05 V from that of the stack with no layer, for an unknown cause. So the zero of these shifts is unsure by about that much, and those from the blank were mostly more negative than the measured ones.", "threshold_shift_of_all_cells_V": {"mean": -0.68, "standard_error": 0.082, "cells": 128, "mean_from_the_stack_with_no_layer": -0.415}, "r2SCAN": {"vacuum_step_hafnia_less_silica_eV": -1.478, "slab_gap_eV": 3.692, "highest_filled_state_shares": {"O": 0.94, "Si": 0.04, "Hf": 0.0, "Dy": 0.0, "Ca": 0.02}, "lowest_empty_state_shares": {"O": 0.45, "Si": 0.0, "Hf": 0.52, "Dy": 0.02, "Ca": 0.01}, "threshold_shift_V": -0.022, "largest_force_left_eV_per_angstrom": 0.09, "dopants": {"Ca": {"effective_coordination_number": 4.54, "oxygen_bond_angstrom": 2.331, "share_of_its_oxygens_on_Si": 0.58, "share_of_its_oxygens_on_Hf": 0.53}, "Dy": {"effective_coordination_number": 5.06, "oxygen_bond_angstrom": 2.261, "share_of_its_oxygens_on_Si": 0.68, "share_of_its_oxygens_on_Hf": 0.5}}, "Si_O_Si_bridges": 38, "oxygens_on_one_Si": 19, "O_O_bonds": 0}, "structure_from_the_learned_potentials": {"cell_angstrom": [10.5, 10.5, 29.0], "elements": "O Si O O O O Si O O O Si O O O Si O O Si O Si O Si O O O Si O Si Si O Si Si O O O O Si O O O O O Si O O O O O Si Si Si Si O O O O O O O O Si O O Si Si Si O O Si O Si O O Hf O Hf Hf Hf Hf O Hf O Hf Hf O O Hf O Hf O Hf O Hf O O Hf O O O Hf O Hf O O O O O O O O O O Hf O O O O O O O O O O O Hf Hf Hf O Hf O O Hf O O O O Hf O Hf O Hf O O O Dy O O O Dy Dy O O O O O Ca Ca Ca Ca O Dy O", "tags": "010100001001101001000101011101000010001111011110110101011011111010010011112211221221121212112222111112212221122121222111122212211112121112222121111111111111111111", "positions_angstrom": [[2.121, 7.28, 5.264], [7.172, 7.772, 9.663], [10.264, 1.556, 7.999], [4.382, 1.258, 16.132], [2.691, 8.242, 7.753], [8.355, 8.876, 6.818], [4.831, 10.38, 6.147], [0.05, 10.174, 6.038], [7.495, 10.173, 14.191], [6.27, 8.581, 8.386], [0.687, 0.964, 6.775], [3.115, 8.908, 15.574], [1.316, 2.408, 9.967], [10.127, 7.461, 5.635], [1.492, 8.947, 15.428], [0.096, 8.623, 8.051], [5.405, 4.219, 6.414], [5.032, 5.57, 10.193], [1.073, 3.748, 7.603], [0.381, 2.865, 8.758], [3.674, 9.359, 5.569], [6.718, 3.628, 11.975], [3.021, 3.514, 5.74], [7.844, 8.877, 10.54], [0.8, 4.905, 5.28], [5.002, 7.75, 12.032], [7.707, 7.405, 13.961], [0.318, 3.913, 14.681], [0.868, 6.426, 5.847], [3.46, 5.815, 10.532], [1.425, 3.586, 6.028], [3.498, 0.993, 8.37], [4.831, 1.484, 5.673], [4.603, 10.494, 7.74], [9.94, 0.423, 13.107], [6.742, 6.724, 6.656], [9.913, 8.779, 6.588], [4.023, 2.496, 7.972], [3.402, 0.827, 9.938], [4.804, 6.503, 13.023], [5.702, 8.352, 15.136], [6.692, 4.182, 13.517], [6.857, 8.356, 6.9], [4.925, 9.246, 17.445], [1.93, 6.568, 12.448], [9.746, 3.97, 9.313], [7.976, 6.336, 9.406], [1.055, 6.288, 7.466], [2.521, 7.106, 11.093], [8.952, 5.123, 10.232], [1.317, 7.613, 8.356], [1.058, 0.239, 13.169], [0.813, 2.128, 5.625], [1.221, 9.217, 13.812], [2.126, 0.716, 7.518], [1.356, 3.743, 15.911], [3.12, 2.678, 11.847], [6.137, 9.443, 5.904], [6.654, 2.029, 12.162], [1.479, 7.476, 9.939], [4.47, 8.307, 16.218], [1.643, 0.4, 11.687], [5.406, 4.349, 11.169], [5.452, 5.758, 7.027], [6.81, 8.737, 14.001], [3.242, 7.932, 6.235], [4.287, 6.706, 6.42], [5.821, 7.04, 10.658], [4.372, 2.923, 6.429], [5.309, 5.519, 8.633], [2.387, 1.635, 10.928], [7.905, 4.141, 11.031], [0.779, 2.079, 19.692], [7.596, 5.606, 18.337], [2.46, 3.462, 21.715], [4.21, 4.877, 22.201], [4.375, 5.709, 18.336], [9.642, 3.32, 19.64], [4.21, 10.124, 22.215], [5.964, 5.989, 21.921], [7.91, 0.798, 18.35], [9.459, 3.459, 21.719], [0.71, 4.874, 22.201], [2.387, 3.422, 19.522], [2.309, 1.91, 17.616], [2.46, 0.737, 21.919], [9.564, 8.603, 19.516], [4.209, 8.75, 23.686], [0.753, 0.607, 18.208], [7.706, 3.501, 23.674], [2.448, 8.637, 19.679], [4.192, 4.541, 20.11], [9.461, 2.208, 23.303], [2.459, 8.71, 21.731], [4.206, 3.505, 23.672], [0.711, 10.122, 22.215], [9.457, 4.5, 17.936], [7.861, 4.707, 20.093], [7.618, 1.711, 16.266], [2.783, 2.328, 15.537], [3.74, 7.233, 19.387], [7.712, 4.874, 22.204], [0.71, 6.308, 23.732], [7.831, 9.808, 19.906], [4.21, 1.066, 23.731], [5.957, 3.464, 21.717], [5.958, 8.712, 21.731], [0.688, 4.615, 20.076], [7.871, 2.188, 19.744], [0.711, 1.064, 23.733], [0.713, 3.503, 23.672], [9.611, 2.001, 17.757], [2.46, 7.455, 23.31], [3.96, 2.088, 19.546], [7.716, 6.308, 23.735], [9.46, 0.731, 21.924], [5.962, 0.737, 21.921], [5.857, 4.161, 18.225], [0.638, 9.946, 20.03], [9.754, 2.624, 14.796], [0.831, 7.526, 19.084], [9.461, 5.987, 21.917], [9.458, 8.708, 21.73], [4.21, 6.31, 23.73], [5.798, 2.897, 19.708], [7.709, 10.122, 22.216], [5.96, 2.212, 23.302], [0.988, 4.27, 13.311], [4.033, 0.596, 18.037], [7.334, 4.937, 16.352], [2.36, 9.866, 18.089], [2.461, 2.213, 23.3], [5.965, 1.07, 18.55], [2.459, 5.989, 21.916], [5.915, 8.942, 12.612], [2.519, 4.858, 18.068], [8.701, 3.486, 16.328], [7.71, 1.063, 23.736], [9.462, 7.455, 23.31], [0.71, 8.75, 23.686], [5.962, 7.458, 23.312], [3.99, 3.571, 14.571], [7.705, 8.749, 23.688], [4.378, 6.676, 16.435], [6.167, 5.911, 14.727], [4.049, 9.956, 20.069], [9.821, 5.934, 11.249], [1.825, 1.292, 14.158], [9.302, 0.49, 15.185], [3.101, 4.58, 12.752], [9.788, 5.053, 15.251], [8.883, 7.123, 18.386], [0.734, 10.267, 16.111], [0.855, 7.543, 15.887], [3.636, 8.282, 11.356], [7.974, 0.205, 11.767], [5.892, 2.036, 14.482], [5.792, 8.677, 19.506], [10.279, 6.547, 13.233], [9.452, 9.946, 17.946], [0.613, 6.032, 17.456], [6.116, 6.793, 18.512]]}, "structure_after_r2SCAN": {"cell_angstrom": [10.5, 10.5, 29.0], "elements": "O Si O O O O Si O O O Si O O O Si O O Si O Si O Si O O O Si O Si Si O Si Si O O O O Si O O O O O Si O O O O O Si Si Si Si O O O O O O O O Si O O Si Si Si O O Si O Si O O Hf O Hf Hf Hf Hf O Hf O Hf Hf O O Hf O Hf O Hf O Hf O O Hf O O O Hf O Hf O O O O O O O O O O Hf O O O O O O O O O O O Hf Hf Hf O Hf O O Hf O O O O Hf O Hf O Hf O O O Dy O O O Dy Dy O O O O O Ca Ca Ca Ca O Dy O", "tags": "010100001001101001000101011101000010001111011110110101011011111010010011112211221221121212112222111112212221122121222111122212211112121112222121111111111111111111", "positions_angstrom": [[2.121, 7.28, 5.264], [7.151, 7.753, 9.657], [10.264, 1.556, 7.999], [4.184, 1.359, 16.075], [2.691, 8.242, 7.753], [8.355, 8.876, 6.818], [4.831, 10.38, 6.147], [0.05, 10.174, 6.038], [7.442, 10.122, 14.147], [6.27, 8.581, 8.386], [0.687, 0.964, 6.775], [2.934, 8.997, 15.489], [1.318, 2.447, 9.973], [10.127, 7.461, 5.635], [1.308, 9.015, 15.371], [0.096, 8.623, 8.051], [5.405, 4.219, 6.414], [4.986, 5.576, 10.181], [1.073, 3.748, 7.603], [0.381, 2.865, 8.758], [3.674, 9.359, 5.569], [6.661, 3.642, 11.968], [3.021, 3.514, 5.74], [7.813, 8.845, 10.555], [0.8, 4.905, 5.28], [4.934, 7.772, 11.97], [7.507, 7.351, 13.955], [0.167, 3.993, 14.632], [0.868, 6.426, 5.847], [3.409, 5.831, 10.503], [1.425, 3.586, 6.028], [3.498, 0.993, 8.37], [4.831, 1.484, 5.673], [4.603, 10.494, 7.74], [9.812, 0.548, 13.036], [6.742, 6.724, 6.656], [9.913, 8.779, 6.588], [4.023, 2.496, 7.972], [3.382, 0.837, 9.94], [4.686, 6.527, 12.949], [5.532, 8.425, 15.088], [6.592, 4.207, 13.504], [6.857, 8.356, 6.9], [4.704, 9.345, 17.38], [1.874, 6.612, 12.43], [9.71, 3.946, 9.294], [7.936, 6.314, 9.391], [1.055, 6.288, 7.466], [2.472, 7.127, 11.073], [8.914, 5.104, 10.213], [1.317, 7.613, 8.356], [0.918, 0.325, 13.133], [0.813, 2.128, 5.625], [1.021, 9.29, 13.76], [2.126, 0.716, 7.518], [1.175, 3.849, 15.886], [3.119, 2.669, 11.872], [6.137, 9.443, 5.904], [6.576, 2.047, 12.168], [1.423, 7.483, 9.934], [4.283, 8.398, 16.149], [1.592, 0.439, 11.686], [5.358, 4.353, 11.147], [5.452, 5.758, 7.027], [6.685, 8.725, 13.976], [3.242, 7.932, 6.235], [4.287, 6.706, 6.42], [5.772, 7.048, 10.634], [4.372, 2.923, 6.429], [5.309, 5.519, 8.633], [2.372, 1.65, 10.931], [7.864, 4.137, 11.031], [0.55, 2.2, 19.612], [7.365, 5.703, 18.248], [2.204, 3.583, 21.638], [3.954, 4.997, 22.124], [4.14, 5.828, 18.273], [9.408, 3.427, 19.569], [3.954, 10.244, 22.138], [5.709, 6.109, 21.844], [7.675, 0.903, 18.272], [9.203, 3.579, 21.642], [0.454, 4.994, 22.124], [2.156, 3.541, 19.456], [2.094, 2.007, 17.539], [2.204, 0.857, 21.842], [9.326, 8.714, 19.426], [3.953, 8.87, 23.61], [0.53, 0.709, 18.139], [7.45, 3.622, 23.597], [2.209, 8.75, 19.609], [3.956, 4.664, 20.038], [9.205, 2.328, 23.226], [2.203, 8.831, 21.654], [3.951, 3.625, 23.595], [0.455, 10.242, 22.138], [9.226, 4.589, 17.867], [7.593, 4.808, 20.011], [7.437, 1.799, 16.143], [2.621, 2.46, 15.492], [3.505, 7.355, 19.318], [7.456, 4.995, 22.128], [0.454, 6.429, 23.655], [7.589, 9.925, 19.824], [3.955, 1.186, 23.655], [5.701, 3.584, 21.64], [5.702, 8.832, 21.655], [0.438, 4.739, 19.999], [7.64, 2.296, 19.659], [0.455, 1.185, 23.656], [0.457, 3.623, 23.595], [9.38, 2.096, 17.687], [2.205, 7.576, 23.234], [3.732, 2.211, 19.477], [7.46, 6.428, 23.658], [9.204, 0.852, 21.847], [5.706, 0.857, 21.844], [5.598, 4.268, 18.129], [0.395, 10.065, 19.955], [9.611, 2.706, 14.737], [0.596, 7.665, 18.978], [9.206, 6.107, 21.84], [9.202, 8.828, 21.653], [3.954, 6.43, 23.654], [5.573, 3.024, 19.626], [7.453, 10.242, 22.14], [5.705, 2.333, 23.225], [0.894, 4.319, 13.28], [3.81, 0.708, 17.98], [7.148, 5.015, 16.292], [2.137, 9.973, 18.021], [2.205, 2.333, 23.224], [5.741, 1.216, 18.453], [2.203, 6.109, 21.839], [5.832, 8.962, 12.566], [2.281, 4.982, 18.014], [8.515, 3.575, 16.235], [7.455, 1.183, 23.66], [9.206, 7.575, 23.234], [0.455, 8.87, 23.61], [5.706, 7.578, 23.235], [3.862, 3.723, 14.571], [7.45, 8.869, 23.611], [4.173, 6.768, 16.37], [5.936, 5.916, 14.694], [3.813, 10.077, 19.993], [9.793, 5.924, 11.211], [1.663, 1.369, 14.15], [9.15, 0.581, 15.12], [3.002, 4.616, 12.708], [9.628, 5.138, 15.174], [8.652, 7.216, 18.327], [0.533, 10.316, 16.061], [0.686, 7.6, 15.809], [3.579, 8.316, 11.288], [7.854, 0.199, 11.753], [5.719, 2.097, 14.441], [5.554, 8.776, 19.44], [10.214, 6.588, 13.184], [9.225, 10.044, 17.863], [0.381, 6.115, 17.396], [5.891, 6.89, 18.462]]}, "notes_on_the_results": {"known_limit": "Where our DFT code holds a lanthanide's 4f shell in the core, it uses pslibrary's PAW files with an added f projector. That projector was set by agreement with VASP, so a repeat in VASP isn't wholly independent. "}, "run_times": ["melt and quench of 2 cells with the learned potential PET-MAD, 64 runs (162 atoms): 2,986 to 5,353 s each on 4 vCPUs (AMD EPYC, Intel Xeon).", "r²SCAN relaxation in our DFT code, 128 runs (162 atoms): 137 to 1,012 s each on 16 vCPUs (AMD EPYC, Intel Xeon).", "HSE06 single point in our DFT code, 4 runs (162 atoms): 480 to 729 s each on 16 vCPUs (AMD EPYC)."]}